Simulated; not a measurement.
{"formula": "Sr2PdPtO6", "space_group": "R-3", "property": "electronic permittivity and Born charges", "method": {"name": "HSE06 perturbation theory, with the ions held, on the structure from r²SCAN", "program": "dft", "known_error": "In our tests of HSE06 on 19 crystals without moments, the electronic permittivity was typically 2% from the measured one, and at worst 35% too low."}, "notes": ["The indices and the reflectance, at normal incidence, hold well below the gap and above the vibrations, and the polarisability is by Clausius and Mossotti's relation. A single permittivity is a mean over directions, and the single index and the reflectance follow from the mean electronic permittivity. The principal indices are listed lowest first, and the birefringence is their spread.", "Tensors have x along a and y in the plane of a and b, and a Born tensor is that of the atom at its site's listed position, with a row for each direction of the field.", "The structure's stability wasn't tested in HSE06.", "The values leave out spin–orbit coupling."], "caution": "Some of these results are doubtful; see the notes after them.", "values": {"electronic_permittivity": 11.1, "refractive_index": 3.34, "principal_refractive_indices": [3.229, 3.389, 3.389], "birefringence": 0.16, "reflectance_below_the_gap": 0.29, "electronic_polarisability_Å3_per_formula_unit": 22.9, "electronic_permittivity_tensor": [[11.5, 0, 0], [0, 11.5, 0], [0, 0, 10.4]], "born_charges_e": [{"site": "Sr", "mean": 2.51, "tensor": [[2.55, 0.02, 0], [-0.02, 2.55, 0], [0, 0, 2.43]]}, {"site": "Pd", "mean": 5.37, "tensor": [[5.49, -1.73, 0], [1.73, 5.49, 0], [0, 0, 5.11]]}, {"site": "Pt", "mean": 4.37, "tensor": [[4.38, 4.61, 0], [-4.61, 4.38, 0], [0, 0, 4.34]]}, {"site": "O", "mean": -2.46, "tensor": [[-3.04, -2.0, 1.54], [-1.02, -1.95, 0.68], [1.3, 1.34, -2.38]]}]}, "structure": {"cell": {"a": 5.715, "c": 13.176}, "sites": [["Sr", "6c", 0, 0, 0.2501], ["Pd", "3a", 0, 0, 0], ["Pt", "3b", 0, 0, 0.5], ["O", "18f", 0.0026, 0.4229, 0.2498]], "relaxed_in": "r²SCAN", "starting_structure": "a calculated one from the Alexandria database"}, "ground_state": {"method": "r²SCAN", "program": "dft", "energy_above_hull_meV_per_atom": 55, "magnetic_order": "none"}, "notes_on_the_results": {"notes": ["Where the gap without exact exchange is narrow or closed, as it is here, HSE06's electronic permittivity can be far off.", "In HSE06, a Born tensor on Pt differs from its transpose by over 8 e, as in very few of our runs. So the electrons may be near an instability, and these values far off.", "The remaining notes are on the crystal's structure and ground state.", "The crystal's relaxation began in space group R3 with 10 atoms in the primitive cell, and ended within 0.03 Å of the higher symmetry of space group R-3.", "In r²SCAN, a gap as narrow as this crystal's is often half the real one, or less."]}, "run_times": {"this_property": ["HSE06 single point (10 atoms, 4×4×4 k-mesh): 23 s on 16 vCPUs (Intel Xeon).", "HSE06 DFPT permittivity and Born charges with their ground state (10 atoms, 4×4×4 k-mesh, further k-points of its own for the field's response): 2.3 min on 16 vCPUs (Intel Xeon).", "Together these used 43 vCPU-minutes."]}}